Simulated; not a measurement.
{"formula": "Hf6ZnAs2", "space_group": "P-62m", "property": "electric field gradients and quadrupole couplings", "method": {"name": "r²SCAN", "program": "dft", "known_error": "In our tests on 74 crystals, 83 quadrupole couplings of various elements lay typically 10% from the measured ones, and within 25% four times in five, though small ones can be far off."}, "notes": ["The gradients are for atoms at rest. Vzz is the tensor's principal value of largest size. A coupling is the size of eQVzz/h, for the isotope's tabulated quadrupole moment Q (Stone, IAEA, INDC(NDS)-0833, 2021). A site's number counts its element's sites in the structure's order.", "Spin–orbit coupling is left out, which can move the gradients at and beside Hf. In our tests it moved some heavy elements' by next to nothing, and Bi's in Bi₂Se₃ by over half."], "caution": "Some of these results are doubtful; see the notes after them.", "structure": {"cell": {"a": 7.326, "c": 3.718}, "sites": [["Hf", "3f", 0.4103, 0, 0], ["Hf", "3g", 0.749, 0, 0.5], ["Zn", "1a", 0, 0, 0], ["As", "2d", "1/3", "2/3", 0.5]], "relaxed_in": "r²SCAN", "starting_structure": "a calculated one from the Alexandria database"}, "values": {"sites": {"Hf1": {"Vzz_1e21_V_per_m2": -21.8, "asymmetry": 0.33, "isotope": "177Hf", "quadrupole_coupling_size_MHz": 1774, "highest_NQR_line_MHz": 376}, "Hf2": {"Vzz_1e21_V_per_m2": 7.65, "asymmetry": 0.16, "isotope": "177Hf", "quadrupole_coupling_size_MHz": 624, "highest_NQR_line_MHz": 133}, "Zn": {"Vzz_1e21_V_per_m2": -5.38, "asymmetry": 0.0, "isotope": "67Zn", "quadrupole_coupling_size_MHz": 15.9, "highest_NQR_line_MHz": 4.76}, "As": {"Vzz_1e21_V_per_m2": 0.77, "asymmetry": 0.0, "Vzz_axis": "along c", "isotope": "75As", "quadrupole_coupling_size_MHz": 5.77, "highest_NQR_line_MHz": 2.89}}}, "ground_state": {"method": "r²SCAN", "program": "dft", "energy_above_hull_meV_per_atom": 19, "magnetic_order": "none"}, "notes_on_the_results": {"notes": ["By Löwdin's projections, As's p orbital along the axis of Vzz holds 1.26 electrons, and the two across it 1.28 each on average. These counts move charge from anions to cations, so they compare only between sites with like neighbours, and to about 0.03 electron. In our tests an imbalance of under 0.2 electron followed the gradient poorly.", "At Hf1, Hf2 and Zn, a coarser mesh of k-points may change the gradient by up to a quarter, or by 0.04 × 10²¹ V/m² where it is small."]}, "run_times": {"this_property": ["r²SCAN single point with electric field gradients (9 atoms, 2,662 k-points): 45 s on 16 vCPUs (AMD EPYC).", "r²SCAN single point with electric field gradients (9 atoms, 1,377 k-points): 72 s on 4 vCPUs (AMD EPYC).", "r²SCAN single point (9 atoms, 637 k-points): 54 s on 4 vCPUs (AMD EPYC).", "Together these used 20 vCPU-minutes."]}}